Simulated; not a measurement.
{"material": "BiPtSe", "space_group": "P2_13 (198)", "method": "Plane-wave PAW DFT in our DFT code, on a perfect, fully ordered crystal, which may really be disordered, or stable only at another pressure or temperature. The main method, r²SCAN, relaxed it at 0 K within its space group, and searched its primitive cell for a lower electronic or magnetic state. Its Fermi surface is in r²SCAN, PBEsol, LAK (the meta-GGA of Lebeda, Aschebrock and Kümmel), HSE06 and r²SCAN with spin–orbit coupling, all from that structure and any moments, with no further search. Spin–orbit coupling is left out unless it's named. The interpolated bands were cut into sheets at a row of energies, for a thermal mean at 295 K, and Chambers's formula was summed over the electrons' semiclassical orbits on them, without magnetic breakdown. Except in any section on phonons, the scattering isn't calculated. Every state is assumed to have either the same mean free path λ or the same relaxation time, whose size then cancels from the weak-field Hall coefficient. In r²SCAN with spin–orbit coupling the sheets are the program's coarser ones, since the run with the usual ones failed. The Hall tensors for assumed scattering in r²SCAN with spin–orbit coupling, at 295 K, and any bands' parts of them, come instead from further runs, in which our own code summed the weak-field limit of Chambers's formula over the sheets' triangles, with no orbits. Those sheets were cut at the usual accuracy, though in r²SCAN with spin–orbit coupling without the program's optional refinement.", "definitions": "The Hall tensor R is that of E = (R B) × J, and is negative for electrons. Its mean is a third of its trace. The Hall density is 1/|eR|, from that mean, and counts the carriers only for a single round pocket. ρλ is the resistivity times an equal path, and its mean is that of the mean conductivity. The Hall mobility is the size of the mean R over the mean resistivity, so in an anisotropic metal it mixes directions. It's left out where the anisotropy is extreme, or puts it above the mobility for every choice of axes. The ballistic conductance is per area of the named plane. x lies along a, y in the plane of a and b, and z at right angles to both.", "tests": "Our tests, as shares of a Hall tensor's largest component (or of 0.5e-10 m³/C, if that is more), for assumed scattering: in the main method, finer meshes and sheets moved about 4,000 metals' tensors at 0 K by a median 0.3%, about one in 100 by over 10%, and the worst by 56%. Our own sum over the triangles stands in for the orbits where the usual sheets failed, where ρλ differs over tenfold between directions, or where the tensors at 0 and 295 K lie very far apart. In PBEsol, VASP with BoltzTraP2 repeated 131 cells of up to 8 atoms within a median 2.5% for equal paths and 5% for equal times, though a tenth were over about 20% off, and the worst 73%. The finer settings moved the mean transverse magnetoresistance at 100 T nm by a median 0.3% of itself and up to 20%, where it's over 0.001%. HSE06's k-mesh is twice as coarse as the others', and neither it nor the phonons' meshes were tested.", "lab_check": "Our Hall coefficients missed their lab check, which was fixed beforehand for equal paths. In 15 nonmagnetic compounds at room temperature, two of them silicides and none an aluminide, the main method's differed from the measured ones by a median 59%, with one sign wrong, and 5 of 14 elements' signs were wrong too. For equal times the compounds' differed by 57%, with no sign wrong. With the phonons' own scattering they differed by 39%, with no sign wrong, in the 14 that gave a value. Most of the measurements are of films or were read off figures, and three doubtful ones were left out. Other studies of three of our worst misses, which we looked for only afterwards, differ from those used by up to tenfold and lie nearer to ours, so these figures may overstate our errors up to twofold.", "series": ["Crystals in P2_13 with 4 Bi, 4 Se and 4 X in the primitive cell: Hall coefficients"], "doubts": ["Some of these results are doubtful; see the notes after them."], "with_the_phonons'_scattering": "Its phonons weren't calculated, so its stability is unchecked too.", "Hall_coefficient_at_295_K_for_assumed_scattering_1e-10_m3_C": {"r²SCAN": {"equal_mean_free_paths": 2.13, "equal_relaxation_times": -5.17}, "PBEsol": {"equal_mean_free_paths": 2.01, "equal_relaxation_times": -3.72}, "LAK": {"equal_mean_free_paths": 2.33, "equal_relaxation_times": -6.23}, "HSE06": {"equal_mean_free_paths": 2.95, "equal_relaxation_times": -5.49}, "r²SCAN with spin–orbit coupling": {"equal_mean_free_paths": 2.11, "equal_relaxation_times": -4.92}}, "its_mean_for_equal_paths": {"sign": "All 5 methods with a value have it positive, though they share that assumption.", "range_across_methods_1e-10_m3_C": 0.94, "as_percent_of_their_mean_size": 41.0, "equal_times_give_the_opposite_sign_in": ["r²SCAN", "PBEsol", "LAK", "HSE06", "r²SCAN with spin–orbit coupling"]}, "by_band_in_r²SCAN_for_equal_paths": {"about": "The bands near the Fermi level, upwards in energy, but for those with next to no part. Two that a screw axis sticks together on a face of the zone count as one.", "bands": [{"percent_of_the_conductivity": 64.5, "part_of_the_mean_Hall_coefficient_1e-10_m3_C": 6.67}, {"percent_of_the_conductivity": 35.5, "part_of_the_mean_Hall_coefficient_1e-10_m3_C": -4.54}]}, "magnetoresistance": {"about": "The rise of the resistivity in a field, in % and to no finer than 0.001, for equal paths. It depends only on the field times the path. A mean is over fields and currents along x, y and z. These values have no lab check.", "transverse_mean": {"r²SCAN": {"100 T nm": 1.4, "1000 T nm": 50.0}, "PBEsol": {"100 T nm": 1.5, "1000 T nm": 49.0}, "LAK": {"100 T nm": 1.4, "1000 T nm": 50.0}, "HSE06": {"100 T nm": 1.4, "1000 T nm": 53.0}, "r²SCAN with spin–orbit coupling": {"100 T nm": 1.7, "1000 T nm": 53.0}}, "longitudinal_mean": {"r²SCAN": {"100 T nm": 0.7, "1000 T nm": 24.0}, "PBEsol": {"100 T nm": 0.67, "1000 T nm": 22.0}, "LAK": {"100 T nm": 0.75, "1000 T nm": 26.0}, "HSE06": {"100 T nm": 0.76, "1000 T nm": 26.0}, "r²SCAN with spin–orbit coupling": {"100 T nm": 0.75, "1000 T nm": 19.0}}}, "Fermi_surface": {"r²SCAN": {"rho_lambda_1e-16_ohm_m2": 21.3, "mean_speed_1e5_m_s": 5.06, "ballistic_conductance_1e15_S_m2": {"(001)": 0.367, "(110)": 0.341, "(111)": 0.35}}, "PBEsol": {"rho_lambda_1e-16_ohm_m2": 20.6, "mean_speed_1e5_m_s": 5.1, "ballistic_conductance_1e15_S_m2": {"(001)": 0.378, "(110)": 0.354, "(111)": 0.363}}, "LAK": {"rho_lambda_1e-16_ohm_m2": 21.9, "mean_speed_1e5_m_s": 4.91, "ballistic_conductance_1e15_S_m2": {"(001)": 0.357, "(110)": 0.332, "(111)": 0.341}}, "HSE06": {"rho_lambda_1e-16_ohm_m2": 22.3, "mean_speed_1e5_m_s": 5.6, "ballistic_conductance_1e15_S_m2": {"(001)": 0.351, "(110)": 0.325, "(111)": 0.333}}, "r²SCAN with spin–orbit coupling": {"rho_lambda_1e-16_ohm_m2": 21.8, "mean_speed_1e5_m_s": 4.82, "ballistic_conductance_1e15_S_m2": {"(001)": 0.356, "(110)": 0.335, "(111)": 0.341}}}, "at_0_K": {"Hall_coefficient_1e-10_m3_C": {"r²SCAN": {"equal_mean_free_paths": 1.78, "equal_relaxation_times": -4.95}}, "largest_change_of_a_component_with_finer_meshes_and_sheets_in_r²SCAN": {"equal_mean_free_paths": {"1e-10_m3_C": 0.008, "percent_of_the_largest_component": 0.5}, "equal_relaxation_times": {"1e-10_m3_C": 0.011, "percent_of_the_largest_component": 0.2}}}, "copper_calculated_likewise": {"Hall_coefficient_at_295_K_1e-10_m3_C": {"with_the_phonons'_scattering": {"r²SCAN": -0.399, "PBEsol": -0.389, "RPBE": -0.477}, "equal_mean_free_paths": {"r²SCAN": -0.357, "PBEsol": -0.358, "LAK": -0.35, "HSE06": -0.375}, "equal_relaxation_times": {"r²SCAN": -0.452, "PBEsol": -0.453, "LAK": -0.444, "HSE06": -0.472}}, "transverse_magnetoresistance_at_100_T_nm_percent": {"r²SCAN": 0.027, "PBEsol": 0.027, "LAK": 0.027, "HSE06": 0.028}}, "structure_in_r²SCAN": {"conventional_cell": {"lengths_A": [6.5054, 6.5054, 6.5054], "angles_deg": [90.0, 90.0, 90.0]}, "primitive_vectors_A": [[6.5054, 0.0, 0.0], [0.0, 6.5054, 0.0], [0.0, 0.0, 6.5054]], "fractional_sites": [["Bi", 0.3718, 0.3718, 0.3718], ["Bi", 0.1282, 0.6282, 0.8718], ["Bi", 0.6282, 0.8718, 0.1282], ["Bi", 0.8718, 0.1282, 0.6282], ["Pt", 0.0102, 0.0102, 0.0102], ["Pt", 0.4898, 0.9898, 0.5102], ["Pt", 0.9898, 0.5102, 0.4898], ["Pt", 0.5102, 0.4898, 0.9898], ["Se", 0.6201, 0.6201, 0.6201], ["Se", 0.8799, 0.3799, 0.1201], ["Se", 0.3799, 0.1201, 0.8799], ["Se", 0.1201, 0.8799, 0.3799]]}, "notes_on_the_results": {"doubts": ["In HSE06 the program warned of a possible lower state, with a gap or unpaired spins, though true metals can get that warning too. None was searched for.", "The mean Hall coefficient's sign depends on the scattering: r²SCAN's for equal paths is the opposite of that for equal times, and so may be wrong.", "In r²SCAN its bands' parts of the mean Hall coefficient for equal paths nearly cancel, so unequal scattering could change even its sign."]}, "run_times": ["r²SCAN relaxation of the crystal, with a search for lower electronic states, in our DFT code (12 atoms): 168 s on 32 vCPUs (Intel Xeon).", "r²SCAN Fermi sheets at 295 K, with their orbits in a magnetic field, in our DFT code (12 atoms): 60 s on 16 vCPUs (AMD EPYC).", "r²SCAN Fermi sheets at 0 K, with their orbits in a magnetic field, in our DFT code, 2 runs (12 atoms): 26 to 146 s each on 16 vCPUs (AMD EPYC, Intel Xeon).", "PBEsol Fermi sheets at 295 K, with their orbits in a magnetic field, in our DFT code (12 atoms): 64 s on 16 vCPUs (Intel Xeon).", "LAK Fermi sheets at 295 K, with their orbits in a magnetic field, in our DFT code (12 atoms): 47 s on 16 vCPUs (AMD EPYC).", "HSE06 Fermi sheets at 295 K, with their orbits in a magnetic field, in our DFT code (12 atoms): 96 s on 16 vCPUs (AMD EPYC).", "r²SCAN with spin–orbit coupling Fermi sheets at 295 K, with their orbits in a magnetic field, in our DFT code, in which at least one calculation stopped for want of memory: 208 s on 16 vCPUs (AMD EPYC).", "r²SCAN with spin–orbit coupling Fermi sheets at 295 K, with their orbits in a magnetic field, in our DFT code (12 atoms): 98 s on 16 vCPUs (Intel Xeon).", "r²SCAN with spin–orbit coupling Fermi sheets at 295 K, for the sum over their triangles, in our DFT code (12 atoms): 118 s on 16 vCPUs (AMD EPYC)."]}